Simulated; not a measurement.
{"formula": "CoSb3", "space_group": "Im-3", "property": "relaxed structure and ground state", "method": {"name": "vdW-DF2", "program": "VASP 6.6.1", "in_general": "The crystal is relaxed with density functional theory in VASP, a plane-wave PAW code, using vdW-DF2, a nonlocal van der Waals functional, with spin. DFT starts from a learned potential's guess (PET-MAD or PET-OMat) where that lies near the starting structure, and from the starting structure too where the guess goes far. A few collinear magnetic orders are tried wherever a moment survives, and the relaxation keeps the starting symmetry unless such an order lowers it. All this is at 0 K, for perfectly ordered crystals, without zero-point energy, spin–orbit coupling or a Hubbard U. VASP gives the energies, forces and stresses, and our own optimiser moves the atoms and the cell, with the stress corrected for the finite cutoff."}, "values": {"volume_Å3_per_atom": 26.51, "density_g_per_cm3": 6.64, "formation_energy_eV_per_atom": -0.011, "band_gap_eV": 0.0, "magnetic_order": "none"}, "structure": {"cell": {"a": 9.467}, "sites": [["Co", "8c", 0.25, 0.25, 0.25], ["Sb", "24g", 0, 0.1575, 0.3338]], "relaxed_in": "vdW-DF2", "starting_structure": "a measured one from the Crystallography Open Database", "before_relaxation": {"space_group": "Im-3", "cell": {"a": 9.035}, "sites": [["Co", "8c", 0.25, 0.25, 0.25], ["Sb", "24g", 0, 0.1602, 0.3351]]}}, "measured": ["Measured at an unlisted temperature: a = 9.035 Å (Acta Chemica Scandinavica A 28, 99, 1974; COD 9015513). The relaxed volume is 15.0% larger. In the measured cell, the relaxed fractional coordinates put every atom within 0.03 Å of its measured place."], "notes_on_the_results": {"notes": ["Relaxed CoSb₃: space group Im-3, 16 atoms in the primitive cell, 26.51 Å³ per atom, 6.64 g/cm³", "Neighbours: Co has 6 Sb at 2.65 Å [octahedron, angles 86 to 94°]. Sb has 2 Co at 2.65 Å (127° apart) and 2 Sb at 2.98 and 3.15 Å.", "Formation energy: −0.011 eV per atom, from ferromagnetic hcp Co (space group P6_3/mmc) and rhombohedral Sb (space group R-3m).", "Magnetism: no moments. No lower state came from starting with parallel spins.", "Band gap (vdW-DF2): none, or under 0.05 eV, as the valence and conduction bands touch or nearly do. The density of states at the Fermi level, averaged over about 0.1 eV, is under 0.02 per eV per atom."]}, "run_times": {"this_calculation": ["VASP, vdW-DF2 single point, 5 runs (16 atoms): from 83 s (3×3×3 k-mesh, spin-polarised, light settings) to 2.3 min (4×4×4 k-mesh, spin-polarised, light settings) on 32 vCPUs, summing to 9.3 min.", "The learned potential PET-OMat, finite-difference Hessian to precondition DFT's relaxation (16 atoms): 13 s on 4 vCPUs (AMD EPYC).", "VASP, vdW-DF2 relaxation (16 atoms, 4×4×4 k-mesh, 4 steps): 5.6 min on 32 vCPUs (Intel Xeon).", "VASP, vdW-DF2 single point with band energies (16 atoms, 5×5×5 k-mesh, bands at 75 k-points): 15 min on 32 vCPUs (AMD EPYC).", "Together these used 16 vCPU-hours."]}}